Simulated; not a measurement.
{"layers_of": "CH3C", "formula": "C2H3", "series": "Only the coverage changes.", "face": "TiN(100)", "about": "Part of a network of reactions for the thermal atomic layer deposition of TiN on itself. The slab was cut from the crystal at rev-vdW-DF2's lattice (a = 4.230 Å), and is 6.4 Å thick, with its lowest 50% of atoms held and N and Ti outermost. In rev-vdW-DF2 it had the lowest surface energy of 6 endings with the film's own formula, of 6 low-index faces that aren't polar, each in its smallest cell. In rev-vdW-DF2's tests of this slab with Cl, CO and an adatom, a finer k-mesh than the energies' moved an energy of adsorption by up to 0.03 eV (1.4%), a wider cell (where the site was the same) by 0.010 eV (0.5%), and more held layers by 0.12 eV (6.2%), where the percentages are of those energies' mean size. Its low work function can bring the program's warning of density in the vacuum, but 7.5 Å more vacuum moved the energies of NH₃, NH₂ and Br by under 0.001 eV (0.1% of their binding). Vibrations are taken on a rigid slab, so by the reduced mass the stretch of a bond to one of its N, other than H's, can be a quarter or more too low.", "method": "Plane-wave PAW DFT in our DFT code. rev-vdW-DF2 made the structures and vibrations, from starts that learned potentials proposed, and r²SCAN+rVV10, optB88-vdW and RPBE are single points on those structures. optB88-vdW is close kin to rev-vdW-DF2, so their agreement shows little. RPBE has no dispersion, so it binds large fragments too weakly, to the slab and to each other. A star marks what is adsorbed. Energies are electronic, with no zero-point energy unless they say so. PET-MAD ran with D3 dispersion. The slab is Ti48N48, with its lowest 48 atoms held, in a cell of 1.07 nm² by 22.5 Å, with a dipole correction. Its k-mesh is 2×2 shifted for structures and 3×3 for energies, which are extrapolated from a Gaussian smearing of 0.2 eV. Each energy had a search for lower electronic states. rev-vdW-DF2's also tested for a magnet, and the other methods have spin only where it found one. Each layer is the lowest that was found with every copy whole and touching the slab, and with no atom of the slab over about 1.8 Å from its site. It has to repeat with the cell, so an order that doesn't fit is missed. Copies may not come within bonding distance, of about 1.25 single bonds, except by metal, Si or B atoms, or as bare P. Nothing here tests a layer against breaking up, or against a compound of the film.", "known_errors": ["Against 9 binding energies of H, O and small molecules on Ru, Rh and Ir, derived from measurements, the mean absolute error was 0.33 eV (29% of the mean size) in rev-vdW-DF2, 0.49 (43%) in r²SCAN+rVV10, 0.33 (29%) in optB88-vdW and 0.29 (25%) in RPBE. In rev-vdW-DF2, all of them were too strong. RPBE's error is mostly that of NH₃ and two alkanes, which it binds too weakly or not at all. In rev-vdW-DF2, 7 differences between them of over 0.2 eV (0.61 on average) were 25% off, and 100% had the right sign. So rev-vdW-DF2 missed our pass mark (0.2 eV and 25%, with differences under 50% off and 85% right in sign). Trends between faces are barely tested. No measured case had a halogen, a precursor or a large ligand, or was on Mo or a compound.", "Against the 7 densest layers seen in vacuum on Ru and Rh, the mean absolute error was 0.10 of a layer (17% of the mean size) in rev-vdW-DF2, 0.14 (23%) in r²SCAN+rVV10, 0.10 (17%) in optB88-vdW and 0.08 (14%) in RPBE. Ours end where one more molecule binds by under 30 kT, partly at assumed temperatures, and Cl's and Br's were 56% and 31% too dense in rev-vdW-DF2, though slow sticking may limit the measured ones. Against 2 measured falls of binding with coverage on Ru, the mean absolute error was 0.18 eV (41% of the mean size) in rev-vdW-DF2, 0.15 (34%) in r²SCAN+rVV10, 0.18 (40%) in optB88-vdW and 0.07 (16%) in RPBE. So rev-vdW-DF2 met our pass mark (20% in the layers, and 0.2 eV and 50% in the falls). No measured case was of a large ligand, or on Mo or a compound.", "For 42 random fragments and faces, a search twice as long from another seed differed by 0.010 eV a copy on average over 216 counts (4% of their mean change with coverage), and 0.24 at worst, where no atom of the slab had moved by over 0.8 Å. Where one had, it was 0.037 eV a copy on average over 69 counts (11% of their mean change with coverage), and 0.23 at worst.", "In 54 random cases with no spin in the narrower cells, VASP's r²SCAN+rVV10 gave the changes in a copy's mean energy with coverage within 0.011 eV of this program's on average (2.4% of their mean size), and 0.05 eV at worst."], "search": "At each count the learned potential PET-MAD began 64 to 96 relaxations, of ordered and random arrangements and of changes to the lowest. Another learned potential also ranked the lowest, with short anneals. DFT relaxed up to 4 of each count, and a lower one may exist.", "reaction": "2 CH4(g) → CH3C* + 2.5 H2(g)", "how_to_read": "A further copy's energy is the mean for those added since the row before. Structures have z from the clean slab's highest atom, and leave out H. Distances between copies leave out H. Only the last listed copy vibrates, with everything else still, and it needn't be a typical one.", "clean_face_in_rev-vdW-DF2": {"sides_Å": [[10.78, 0.0], [-4.15, 9.96]], "repeats_of_its_smallest_cell": 12, "work_function_eV": 3.17, "highest_atoms_Å": "Ti 2.91 7.05 -2.17; Ti 5.40 5.39 -2.17; Ti 7.89 3.73 -2.17; Ti -1.24 6.22 -2.17; Ti 1.25 4.56 -2.17; Ti 3.74 2.90 -2.17; Ti 6.23 1.24 -2.17; Ti 4.57 9.54 -2.17; Ti -0.40 2.08 -2.17; Ti 2.08 0.42 -2.17; Ti 0.42 8.71 -2.17; Ti 7.06 7.88 -2.17; N 2.50 9.13 -2.15; N 4.99 7.47 -2.14; N 7.48 5.81 -2.15; N -1.65 8.30 -2.14; N 0.84 6.64 -2.14; N 3.33 4.98 -2.15; N 5.82 3.32 -2.14; N 8.31 1.66 -2.14; N -0.82 4.15 -2.15; N 1.67 2.49 -2.15; N 4.16 0.83 -2.15; N 0.01 0.00 -2.14; Ti 2.50 9.13 -0.15; Ti 4.99 7.47 -0.15; Ti 7.48 5.81 -0.15; Ti -1.65 8.30 -0.15; Ti 0.84 6.64 -0.15; Ti 3.33 4.98 -0.15; Ti 5.82 3.32 -0.15; Ti 8.31 1.66 -0.15; Ti -0.82 4.15 -0.15; Ti 1.67 2.49 -0.15; Ti 4.16 0.83 -0.15; Ti 0.01 0.00 -0.15; N 2.91 7.05 0.00; N 5.40 5.39 0.00; N 7.89 3.73 0.00; N -1.23 6.22 0.00; N 1.25 4.56 0.00; N 3.74 2.90 0.00; N 6.23 1.24 0.00; N 4.57 9.54 0.00; N -0.41 2.07 0.00; N 2.08 0.41 0.00; N 0.42 8.71 0.00; N 7.06 7.88 0.00"}, "layers": [{"copies": 1, "per_nm²": 0.9, "each_further_copy_eV": {"rev-vdW-DF2": 2.96, "r²SCAN+rVV10": 3.13, "optB88-vdW": 2.94, "RPBE": 3.68, "range": "0.74 eV, 23% of their mean size (0.19 eV without RPBE)", "signs": "agree"}, "in_rev-vdW-DF2": {"copies_by_their_bonds": {"C to 1 N and 2 Ti": 1}, "bonds_to_the_slab_Å": {"C–N": "1.41", "C–Ti": "2.16 to 2.17"}, "mean_bader_charge_e": -0.24, "work_function_eV": 3.26, "largest_move_of_a_slab_atom_Å": 0.12, "the_last_copy's_wavenumbers_cm-1": "106 140 163 297 375 626 960 1014 1105 1342 1400 1429 2832 2867 2992", "structure_Å": "C -0.11 9.07 1.21; C 0.51 8.65 2.52"}}, {"copies": 2, "per_nm²": 1.9, "each_further_copy_eV": {"rev-vdW-DF2": 2.96, "r²SCAN+rVV10": 3.14, "optB88-vdW": 2.94, "RPBE": 3.7, "range": "0.76 eV, 24% of their mean size (0.20 eV without RPBE)", "signs": "agree"}, "mean_of_all_copies_eV": {"rev-vdW-DF2": 2.96, "r²SCAN+rVV10": 3.13, "optB88-vdW": 2.94, "RPBE": 3.69}, "in_rev-vdW-DF2": {"copies_by_their_bonds": {"C to 1 N and 2 Ti": 2}, "bonds_to_the_slab_Å": {"C–N": "1.42", "C–Ti": "2.14 to 2.15"}, "to_the_nearest_other_copy_Å": "3.46", "mean_bader_charge_e": -0.25, "work_function_eV": 3.33, "largest_move_of_a_slab_atom_Å": 0.2, "the_last_copy's_wavenumbers_cm-1": "103 141 155 270 377 608 962 1011 1111 1342 1399 1429 2828 2870 2992", "structure_Å": "C 3.33 2.43 1.24; C 3.67 3.14 2.53; C -0.15 8.99 1.24; C 0.44 8.48 2.53"}}, {"copies": 4, "per_nm²": 3.7, "each_further_copy_eV": {"rev-vdW-DF2": 2.92, "r²SCAN+rVV10": 3.11, "optB88-vdW": 2.9, "RPBE": 3.77, "range": "0.87 eV, 27% of their mean size (0.21 eV without RPBE)", "signs": "agree"}, "mean_of_all_copies_eV": {"rev-vdW-DF2": 2.94, "r²SCAN+rVV10": 3.12, "optB88-vdW": 2.92, "RPBE": 3.73}, "in_rev-vdW-DF2": {"copies_by_their_bonds": {"C to 1 N and 2 Ti": 3, "C to 1 N and 3 Ti": 1}, "bonds_to_the_slab_Å": {"C–N": "1.41 to 1.43", "C–Ti": "2.07 to 2.55"}, "to_the_nearest_other_copy_Å": "3.27 to 3.79", "mean_bader_charge_e": -0.23, "work_function_eV": 3.37, "largest_move_of_a_slab_atom_Å": 0.31, "the_last_copy_is_bonded": "C to 1 N and 2 Ti", "the_last_copy's_wavenumbers_cm-1": "148 157 197 289 390 605 958 1015 1120 1334 1408 1427 2826 2890 2988", "structure_Å": "C -0.75 5.76 1.22; C -1.03 6.33 2.58; C 6.71 7.38 1.27; C 6.78 8.19 2.53; C 2.96 6.51 1.23; C 2.82 7.28 2.53; C 7.29 3.98 1.25; C 7.80 3.36 2.53"}}, {"copies": 5, "per_nm²": 4.7, "each_further_copy_eV": {"rev-vdW-DF2": 3.07, "r²SCAN+rVV10": 3.25, "optB88-vdW": 3.03, "RPBE": 3.92, "range": "0.89 eV, 27% of their mean size (0.22 eV without RPBE)", "signs": "agree"}, "mean_of_all_copies_eV": {"rev-vdW-DF2": 2.97, "r²SCAN+rVV10": 3.15, "optB88-vdW": 2.94, "RPBE": 3.77}, "in_rev-vdW-DF2": {"copies_by_their_bonds": {"C to 1 N and 2 Ti": 4, "C to 1 N and 3 Ti": 1}, "bonds_to_the_slab_Å": {"C–N": "1.41 to 1.43", "C–Ti": "2.04 to 2.56"}, "to_the_nearest_other_copy_Å": "3.21 to 3.41", "mean_bader_charge_e": -0.23, "work_function_eV": 3.36, "largest_move_of_a_slab_atom_Å": 0.31, "the_last_copy_is_bonded": "C to 1 N and 2 Ti", "the_last_copy's_wavenumbers_cm-1": "148 158 180 292 398 611 959 1016 1128 1334 1408 1426 2826 2896 2986", "structure_Å": "C -0.73 5.78 1.22; C -1.03 6.33 2.59; C 6.71 7.40 1.27; C 6.78 8.22 2.53; C 3.43 3.24 1.24; C 3.75 2.41 2.46; C 2.94 6.59 1.27; C 2.78 7.46 2.50; C 7.34 4.05 1.26; C 7.77 3.37 2.53"}}, {"copies": 6, "per_nm²": 5.6, "each_further_copy_eV": {"rev-vdW-DF2": 2.99, "r²SCAN+rVV10": 3.19, "optB88-vdW": 2.95, "RPBE": 3.88, "range": "0.93 eV, 29% of their mean size (0.24 eV without RPBE)", "signs": "agree"}, "mean_of_all_copies_eV": {"rev-vdW-DF2": 2.97, "r²SCAN+rVV10": 3.16, "optB88-vdW": 2.94, "RPBE": 3.79}, "in_rev-vdW-DF2": {"copies_by_their_bonds": {"C to 1 N and 2 Ti": 4, "C to 1 N and 3 Ti": 2}, "bonds_to_the_slab_Å": {"C–N": "1.43", "C–Ti": "2.04 to 2.54"}, "to_the_nearest_other_copy_Å": "3.32 to 3.35", "mean_bader_charge_e": -0.23, "work_function_eV": 3.41, "largest_move_of_a_slab_atom_Å": 0.3, "the_last_copy_is_bonded": "C to 1 N and 3 Ti", "the_last_copy's_wavenumbers_cm-1": "105 139 164 217 420 625 973 1020 1125 1341 1410 1428 2837 2916 2989", "structure_Å": "C -0.04 2.63 1.29; C -0.73 2.31 2.59; C 3.21 3.30 1.26; C 3.89 3.22 2.60; C 5.87 0.69 1.29; C 6.56 1.01 2.59; C -0.79 6.27 1.27; C -1.67 6.09 2.49; C 2.62 0.02 1.26; C 1.94 0.10 2.60; C 2.47 7.00 1.27; C 3.35 7.18 2.49"}}, {"copies": 7, "per_nm²": 6.5, "each_further_copy_eV": {"rev-vdW-DF2": 3.29, "r²SCAN+rVV10": 3.43, "optB88-vdW": 3.27, "RPBE": 4.36, "range": "1.09 eV, 30% of their mean size (0.16 eV without RPBE)", "signs": "agree"}, "mean_of_all_copies_eV": {"rev-vdW-DF2": 3.02, "r²SCAN+rVV10": 3.19, "optB88-vdW": 2.99, "RPBE": 3.87}, "in_rev-vdW-DF2": {"copies_by_their_bonds": {"C to 1 N and 2 Ti": 6, "C to 1 N and 3 Ti": 1}, "bonds_to_the_slab_Å": {"C–N": "1.42 to 1.45", "C–Ti": "2.05 to 2.59"}, "to_the_nearest_other_copy_Å": "3.16 to 3.35", "mean_bader_charge_e": -0.23, "work_function_eV": 3.41, "largest_move_of_a_slab_atom_Å": 0.31, "the_last_copy_is_bonded": "C to 1 N and 2 Ti", "the_last_copy's_wavenumbers_cm-1": "140 179 212 283 396 589 975 1007 1126 1339 1408 1431 2863 2899 2982", "structure_Å": "C -0.61 2.52 1.25; C -0.45 1.68 2.51; C -1.51 5.71 1.27; C -0.84 6.17 2.55; C 3.20 3.24 1.26; C 3.44 2.52 2.55; C 2.59 6.54 1.26; C 2.65 7.32 2.55; C 6.54 8.19 1.19; C 7.24 8.20 2.52; C 6.01 5.07 1.30; C 5.47 5.32 2.68; C 6.60 1.80 1.28; C 6.55 1.04 2.58"}}, {"copies": 8, "per_nm²": 7.5, "each_further_copy_eV": {"rev-vdW-DF2": 3.49, "r²SCAN+rVV10": 3.75, "optB88-vdW": 3.48, "RPBE": 4.59, "range": "1.11 eV, 29% of their mean size (0.27 eV without RPBE)", "signs": "agree"}, "mean_of_all_copies_eV": {"rev-vdW-DF2": 3.08, "r²SCAN+rVV10": 3.26, "optB88-vdW": 3.05, "RPBE": 3.96}, "in_rev-vdW-DF2": {"copies_by_their_bonds": {"C to 1 N and 2 Ti": 6, "C to 1 N and 3 Ti": 2}, "bonds_to_the_slab_Å": {"C–N": "1.42 to 1.44", "C–Ti": "2.00 to 2.54"}, "to_the_nearest_other_copy_Å": "3.17 to 3.32", "mean_bader_charge_e": -0.21, "work_function_eV": 3.36, "largest_move_of_a_slab_atom_Å": 0.27, "the_last_copy_is_bonded": "C to 1 N and 2 Ti", "the_last_copy's_wavenumbers_cm-1": "144 174 274 312 393 598 970 1007 1126 1344 1417 1424 2910 2961 2991", "structure_Å": "C 2.68 0.55 1.29; C 2.13 0.52 2.69; C 4.91 4.79 1.30; C 5.53 4.64 2.66; C 10.07 1.52 1.22; C 9.95 2.18 2.56; C 5.80 1.13 1.24; C 6.65 1.20 2.48; C 6.55 8.30 1.22; C 6.82 7.84 2.62; C 1.79 4.03 1.31; C 1.68 4.55 2.71; C 2.38 7.44 1.25; C 3.15 7.53 2.54; C -0.94 6.83 1.29; C -1.23 6.08 2.57"}}, {"copies": 9, "per_nm²": 8.4, "each_further_copy_eV": {"rev-vdW-DF2": 4.0, "r²SCAN+rVV10": 4.17, "optB88-vdW": 4.05, "RPBE": 5.44, "range": "1.44 eV, 33% of their mean size (0.17 eV without RPBE)", "signs": "agree"}, "mean_of_all_copies_eV": {"rev-vdW-DF2": 3.18, "r²SCAN+rVV10": 3.36, "optB88-vdW": 3.16, "RPBE": 4.12}, "in_rev-vdW-DF2": {"copies_by_their_bonds": {"C to 1 N and 2 Ti": 6, "C to 1 N and 3 Ti": 3}, "bonds_to_the_slab_Å": {"C–N": "1.41 to 1.45", "C–Ti": "2.00 to 2.60"}, "to_the_nearest_other_copy_Å": "2.91 to 3.27", "mean_bader_charge_e": -0.21, "work_function_eV": 3.37, "largest_move_of_a_slab_atom_Å": 0.28, "the_last_copy_is_bonded": "C to 1 N and 2 Ti", "the_last_copy's_wavenumbers_cm-1": "194 259 323 375 420 576 961 1015 1144 1342 1423 1444 2881 2979 2998", "structure_Å": "C 6.47 7.95 1.21; C 7.00 8.19 2.60; C -1.12 6.86 1.26; C -1.00 6.31 2.64; C -0.95 1.69 1.21; C -0.34 1.87 2.57; C 6.60 0.78 1.25; C 5.95 1.09 2.57; C 0.97 4.07 1.20; C 1.72 4.41 2.47; C 2.29 7.42 1.30; C 2.83 7.68 2.68; C 8.09 4.29 1.26; C 7.79 3.63 2.57; C 5.06 4.85 1.17; C 5.25 5.40 2.55; C -1.45 10.00 1.24; C -1.49 10.55 2.64"}}, {"copies": 10, "per_nm²": 9.3, "each_further_copy_eV": {"rev-vdW-DF2": 4.44, "r²SCAN+rVV10": 4.69, "optB88-vdW": 4.49, "RPBE": 5.85, "range": "1.41 eV, 29% of their mean size (0.25 eV without RPBE)", "signs": "agree"}, "mean_of_all_copies_eV": {"rev-vdW-DF2": 3.3, "r²SCAN+rVV10": 3.5, "optB88-vdW": 3.29, "RPBE": 4.3}, "in_rev-vdW-DF2": {"copies_by_their_bonds": {"C to 1 N and 2 Ti": 7, "C to 1 N and 3 Ti": 3}, "bonds_to_the_slab_Å": {"C–N": "1.41 to 1.46", "C–Ti": "1.98 to 2.58"}, "to_the_nearest_other_copy_Å": "2.81 to 3.11", "mean_bader_charge_e": -0.2, "work_function_eV": 3.27, "largest_move_of_a_slab_atom_Å": 0.34, "the_last_copy_is_bonded": "C to 1 N and 3 Ti", "the_last_copy's_wavenumbers_cm-1": "204 263 345 438 476 664 977 1019 1146 1338 1419 1428 2928 2987 3052", "structure_Å": "C -0.93 1.86 1.14; C -0.29 1.77 2.49; C 5.86 0.61 1.26; C 6.38 0.93 2.63; C -0.97 6.88 1.29; C -1.26 6.48 2.70; C 3.57 3.41 1.18; C 3.60 2.73 2.53; C 0.84 4.22 1.23; C 1.35 4.75 2.55; C 6.59 8.52 1.22; C 6.51 8.22 2.68; C 2.28 7.32 1.23; C 2.85 7.64 2.58; C 2.84 0.10 1.29; C 2.59 -0.13 2.74; C 7.39 4.01 1.16; C 8.08 3.74 2.48; C 5.28 5.99 1.18; C 5.32 5.34 2.54"}}, {"copies": 12, "per_nm²": 11.2, "each_further_copy_eV": {"rev-vdW-DF2": 4.57, "r²SCAN+rVV10": 4.75, "optB88-vdW": 4.72, "RPBE": 6.34, "range": "1.77 eV, 35% of their mean size (0.18 eV without RPBE)", "signs": "agree"}, "mean_of_all_copies_eV": {"rev-vdW-DF2": 3.52, "r²SCAN+rVV10": 3.71, "optB88-vdW": 3.53, "RPBE": 4.64}, "in_rev-vdW-DF2": {"copies_by_their_bonds": {"C to 1 N and 3 Ti": 12}, "bonds_to_the_slab_Å": {"C–N": "1.42", "C–Ti": "2.03 to 2.50"}, "to_the_nearest_other_copy_Å": "2.79", "mean_bader_charge_e": -0.19, "work_function_eV": 3.24, "largest_move_of_a_slab_atom_Å": 0.18, "the_last_copy's_wavenumbers_cm-1": "278 312 392 459 520 675 997 1027 1145 1347 1434 1449 2979 3009 3093", "structure_Å": "C 2.86 7.61 1.18; C 3.15 7.02 2.53; C 6.76 1.41 1.18; C 6.11 1.45 2.53; C -0.70 6.39 1.18; C -1.36 6.43 2.53; C 5.10 9.71 1.18; C 4.45 9.75 2.53; C 1.79 4.73 1.18; C 1.13 4.77 2.53; C 4.28 3.07 1.18; C 3.62 3.11 2.53; C 7.59 8.05 1.18; C 6.94 8.09 2.53; C 7.84 4.29 1.18; C 8.13 3.70 2.53; C -0.46 2.63 1.18; C -0.16 2.04 2.53; C 5.35 5.95 1.18; C 5.64 5.36 2.53; C 0.37 9.27 1.18; C 0.67 8.68 2.53; C 2.03 0.97 1.18; C 2.32 0.38 2.53"}}], "denser_layers": "With 13 copies PET-MAD's relaxations left no such layer: two copies came within bonding distance (32 starts). DFT didn't try that count. So the last row is where the search ended, and a real layer may saturate before or after it.", "whether_the_methods_agree_on_further_copies": {"margin_eV": 0.05, "on_each_member's_sign": {"agree": 10, "disagree": 0}, "on_each_pair's_order": {"agree": 39, "disagree": 0, "too_close_to_tell": 6}}, "doubts": ["Some of these results are doubtful; see the notes after them."], "notes_on_the_results": {"doubts": ["With 1, 2, 4, 5, 6, 7, 8, 9, 10, 12 in the cell, the vibrating copy is bonded to a light atom of the slab, which is held still. By the reduced mass that can put the bond's stretch a quarter or more too low."]}, "run_times": ["a search for a fragment's layers with the learned potential PET-MAD (166 atoms): 6,242 s on 16 vCPUs (Intel Xeon).", "anneals by molecular dynamics, and relaxations with a learned potential, and not DFT, 10 runs (101 to 156 atoms): 60 to 192 s each on one shared H100.", "relaxations with a learned potential, and not DFT, 10 runs (101 to 156 atoms): 1 to 3 s each on one shared H100.", "rev-vdW-DF2 relaxation of a slab in our DFT code, 38 runs (96 to 156 atoms): 38 to 645 s each on 16 vCPUs (AMD EPYC, Intel Xeon).", "rev-vdW-DF2 single point on a slab in our DFT code, with a search for lower electronic states, 12 runs (96 to 156 atoms): 50 to 1,164 s each on 16 vCPUs (AMD EPYC, Intel Xeon).", "r²SCAN+rVV10 single point on a slab in our DFT code, with a search for lower electronic states, 11 runs (96 to 156 atoms): 131 to 650 s each on 16 vCPUs (AMD EPYC, Intel Xeon).", "optB88-vdW single point on a slab in our DFT code, with a search for lower electronic states, 11 runs (96 to 156 atoms): 67 to 206 s each on 16 vCPUs (AMD EPYC, Intel Xeon).", "RPBE single point on a slab in our DFT code, with a search for lower electronic states, 11 runs (96 to 156 atoms): 36 to 197 s each on 16 vCPUs (AMD EPYC, Intel Xeon).", "rev-vdW-DF2 force constants of an adsorbate by finite differences in our DFT code, 10 runs (101 to 156 atoms): 361 to 1,417 s each on 16 vCPUs (AMD EPYC, Intel Xeon)."]}